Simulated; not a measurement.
{"formula": "Sm4GaSbS9", "space_group": "Aea2", "property": "the band gap in LAK, TASK, mTASK or HLE17, semilocal stand-ins for a hybrid", "method": {"name": "a meta-GGA made for gaps, starting from the crystal as relaxed in r²SCAN", "program": "VASP 6.6.1", "settings": {"functional": "HLE17"}, "run_in": "HLE17", "in_general": "Each meta-GGA is self-consistent on the ground state's structure and magnetic order, without spin–orbit coupling. Against measured gaps, our mean signed errors for s–p semiconductors and for insulators over 4.5 eV were: TASK +0.1 and −0.5 eV, mTASK +0.4 and +0.5, LAK −0.2 and −2.4, HLE17 −0.3 and −1.7, and r²SCAN −0.6 and −2.5. All were low for oxides with empty d shells, and TASK averaged −0.7 in oxides and fluorides. VASP gives the levels, and our own scripts find the band edges. Any check in GPAW calls Libxc through a wrapper of our own for LAK and HLE17, and makes some of its PAW files afresh.", "caveats": ["HLE17's authors scaled its exchange and correlation empirically, partly to match semiconductors' measured band gaps, and this crystal may have been among those used.", "Our PAW files hold the 4f electrons of Sm in the core, as those of a trivalent ion, so its 4f moments and levels are left out unless a method treats that shell by name."]}, "structure": {"cell": {"a": 13.695, "b": 14.084, "c": 14.335}, "sites": [["Sm", "8b", 0.1, 0.1726, 0], ["Sm", "8b", 0.1042, 0.1105, 0.45], ["Sm", "8b", 0.1836, 0.1663, 0.7178], ["Sm", "8b", 0.1864, 0.391, 0.4904], ["Ga", "8b", 0.0917, 0.3956, 0.2271], ["Sb", "8b", 0.1137, 0.4218, 0.7636], ["S", "4a", 0, 0, 0.0067], ["S", "4a", 0, 0, 0.6375], ["S", "8b", 0.0081, 0.1922, 0.8203], ["S", "8b", 0.0692, 0.2533, 0.5752], ["S", "8b", 0.0806, 0.0927, 0.2533], ["S", "8b", 0.1001, 0.4094, 0.9342], ["S", "8b", 0.1883, 0.303, 0.1328], ["S", "8b", 0.1986, 0.4863, 0.3133], ["S", "8b", 0.2454, 0.2332, 0.3853], ["S", "8b", 0.2473, 0.0581, 0.0702]], "relaxed_in": "r²SCAN", "starting_structure": "a measured one from the Crystallography Open Database"}, "values": {"band_gap_in_HLE17_in_eV": 2.59, "excess_of_the_least_direct_gap_over_the_band_gap_in_HLE17_in_eV": 0}, "notes_on_the_results": {"notes": ["Band gap in HLE17, by VASP, on the structure that r²SCAN gave: 2.59 eV, direct, at the zone-boundary point k = (0, 0, 1). Here k is in the reciprocal axes of the conventional cell.", "Band gap in r²SCAN itself, by our DFT code in the ground state: 2.57 eV, indirect, from a point near k = (0.33, 0, 0) to the zone-boundary point k = (0, 0, 1)."]}, "run_times": {"this_calculation": ["VASP, HLE17 ground state and band-edge search (60 atoms, 8 k-points): 1.9 h on 16 vCPUs (AMD EPYC)."]}}